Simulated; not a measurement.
{"formula": "KTlZnCl4", "space_group": "P2_1/m", "property": "effective masses", "method": {"name": "r²SCAN+rVV10 without spin–orbit coupling or phonons, as the bare bands' conductivity masses, averaged over each edge's carriers at 300 K", "program": "The DFT code and BoltzTraP2 26.3.1", "known_error": "Without spin–orbit coupling, masses in compounds of Tl, Pb, Bi, Po or At can be far off, and in our tests on two lead chalcogenides were about four times the measured ones or more."}, "notes": ["A carrier's mass is the harmonic mean over directions.", "The distance to the next band is the least at one k-point, among the states within 0.1 eV of the edge.", "Spin–orbit coupling on its heavy atoms can change the masses markedly.", "Coordinates of k are in the reciprocal axes of the conventional cell.", "The remaining notes are on the crystal's structure and ground state.", "Without spin–orbit coupling, the gap in r²SCAN+rVV10 of a halide of Tl or Pb is typically about 10% too narrow.", "With spin–orbit coupling a gap in r²SCAN+rVV10 is usually too narrow, so it needn't be nearer the real one than the gap without."], "values": {"electron_mass_mₑ": 0.78, "electron_masses_by_direction_mₑ": {"at 7° from [10−1]": 0.51, "at 11° from [101]": 0.96, "along b": 1.2}, "electron_density_of_states_mass_mₑ": 0.8, "effective_density_of_conduction_states_at_300_K_per_cm3": 1.8e+19, "conduction_bottom_at": "zone-boundary point k = (0, 0, 0.5)", "distance_to_the_next_conduction_band_eV": 0.6, "hole_mass_mₑ": 1.8, "hole_masses_by_direction_mₑ": {"normal to the ab plane": 1.3, "along b": 1.9, "along a": 2.8}, "hole_density_of_states_mass_mₑ": 2.7, "effective_density_of_valence_states_at_300_K_per_cm3": 1.1e+20, "valence_top_at": "near k = (0, 0.41, 0.5)", "distance_to_the_next_valence_band_eV": 0.0}, "structure": {"cell": {"a": 6.621, "b": 6.919, "c": 8.961, "beta": 110.05}, "sites": [["K", "2e", 0.1983, 0.25, 0.0359], ["Tl", "2e", 0.2991, 0.25, 0.5835], ["Zn", "2e", 0.7981, 0.25, 0.2168], ["Cl", "2e", 0.575, 0.25, 0.3556], ["Cl", "2e", 0.6277, 0.25, 0.9495], ["Cl", "4f", -0.0237, 0.494, 0.7239]], "relaxed_in": "r²SCAN+rVV10", "starting_structure": "a calculated one from the Alexandria database"}, "ground_state": {"method": "r²SCAN+rVV10", "program": "dft", "energy_above_hull_meV_per_atom": 4, "magnetic_order": "none"}, "run_times": {"this_property": ["r²SCAN+rVV10 single point with band energies, 6 runs (14 atoms, 24 k-points): from 7 s (bands at 93 k-points) to 36 s (bands at 320 k-points) on 16 vCPUs, summing to 2.1 min.", "r²SCAN+rVV10 single point with band energies (14 atoms, 24 k-points, bands at 1 k-point): 10 s on 4 vCPUs (Intel Xeon).", "BoltzTraP2, band interpolation and Boltzmann transport (14 atoms, 6 bands, 631 irreducible k-points): 22 s on 4 vCPUs (AMD EPYC).", "Together these used 36 vCPU-minutes."]}}